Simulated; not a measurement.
{"material": "amorphous Hf₇₆Y₁₈La₆ oxide", "nominal_atomic_percent": {"Hf": 26.39, "La": 2.08, "O": 65.28, "Y": 6.25}, "how_its_cells_were_made": "The learned potential PET-MAD-S 1.6 cooled 6 melts of about 98 atoms (starting temperature 4300 to 4500 K) at 94 to 300 K/ps, with its pressure corrected to DFT's, to 45% of their starting temperature, and then to 300 K in a few ps. VASP, in r²SCAN+rVV10 without spin, then relaxed each glass's atoms and volume at 0 K. Springs kept the hot anions from pairing. So fast a quench leaves more disorder than a real glass has, and the composition may really crystallise or unmix.", "cells": 6, "density": {"method": "The volume that VASP's r²SCAN+rVV10 gave after the learned potential's quench.", "known_error": "It was 4% from the measured density (root mean square) in 45 oxide glasses and dense films.", "g_per_cm3": 8.7}, "thermal_conductivity": {"method": "Calculated by the harmonic theory of Allen and Feldman, in r²SCAN+rVV10 without spin, by our plane-wave PAW DFT code. That relaxed each cell's atoms again at its volume, to 0.003 eV/Å, and found its force constants by perturbation theory, at 500 eV and Γ. They were interpolated to 4×4×4 wavevectors, with the long-ranged forces of the Born charges. A mode's diffusivity sums its couplings to the others by the heat flux, and we gave that sum's delta function a Gaussian's standard deviation of 1.1 meV, which is four spacings of the lower half of the modes. The modes have Bose–Einstein statistics, and the structure is frozen at every temperature. Anharmonicity, the long free paths of sound waves, any electrons' heat and a film's interfaces are left out.", "known_error": "It usually reads low, and it failed its check on films. For about 55 bulk oxide glasses at room temperature, it gave a median 0.8 of the measured value, and 0.65 to 1.1 for eight in ten. About a quarter of those were measured as diffusivities, which we multiplied by our own heat capacities. For 19 oxide and nitride films the median was 0.8 too, but that range was 0.5 to 1.6, and it predicted the changes between one laboratory's films no better than assuming none. In–Zn and In–Ga–Zn oxides read 0.45 to 0.75, and no oxide of Hf or Zr could be checked. Other temperatures are nearly unchecked, and the cold values can be much lower still, as Si₃N₄'s was at 100 K.", "numerical_tests": "In tests on three to fourteen oxide cells each, other k-points, a higher cutoff or HSE06 moved the value at 300 K by under 2%. Twice the atoms moved Al₂O₃'s by 2%, and SiO₂'s by −1 ± 8%. VASP's force constants, with our own sum, agreed within 3% in two cells.", "cautions": ["Some of these results are doubtful; see the notes after them."], "at_300_k_w_per_m_k": 0.855, "its_standard_error_over_the_cells": 0.01, "by_cell_at_300_k_w_per_m_k": {"1": 0.868, "2": 0.877, "3": 0.825, "4": 0.853, "5": 0.902, "6": 0.803}, "thermal_diffusivity_at_300_k_mm2_per_s": 0.338, "by_temperature_w_per_m_k": {"100 K": 0.426, "150 K": 0.587, "200 K": 0.707, "250 K": 0.794, "300 K": 0.855, "400 K": 0.931, "500 K": 0.972, "600 K": 0.997}, "notes_on_the_results": {"cautions": ["In cell 2, the Bragg reflections are near or over our limit for a glass, so there may be some crystalline order.", "In cells 3 and 5, some interpolated modes away from Γ are imaginary, and are left out."]}}, "minimum_thermal_conductivity": {"method": "Cahill and Pohl's formula, for comparison, with the speeds of sound from Voigt's averages of VASP's r²SCAN+rVV10 elastic constants. For those a learned potential proposed how the ions follow a strain.", "known_error": "For about 75 oxides and nitrides, the value at 300 K was a median 1.0 times the measured one, and 0.7 to 1.6 for eight in ten. Such cells' Young's moduli average about a fifth under the measured ones, so the speeds are probably a tenth low.", "longitudinal_and_transverse_speeds_km_per_s": [4.78, 2.53], "at_300_k_w_per_m_k": 0.91, "at_high_temperature_w_per_m_k": 1.0}, "thermodynamics": {"method": "Our harmonic sums over the same r²SCAN+rVV10 modes of our DFT code, at constant volume.", "known_error": "They weren't checked against measurements. They leave out anharmonicity, expansion, the glass transition and the configurational entropy.", "heat_capacity_j_per_g_k": {"100 K": 0.125, "150 K": 0.185, "200 K": 0.232, "250 K": 0.266, "300 K": 0.291, "400 K": 0.322, "500 K": 0.34, "600 K": 0.35}, "vibrational_entropy_at_300_k_j_per_k_and_mole_of_atoms": 20.9, "zero_point_energy_mev_per_atom": 65.1}, "vibrations": {"method": "Our sums over the same harmonic r²SCAN+rVV10 modes and Allen–Feldman diffusivities of our DFT code, with the cells pooled. A participation ratio is 1 where all atoms share a mode's energy equally.", "known_error": "They weren't checked against measurements. In four cells of various glasses, VASP's wavenumbers agreed within about 5 cm⁻¹ (root mean square). So small a cell describes the lowest band poorly, and overstates a localised mode's participation ratio.", "columns": ["per cent of the modes", "their mean diffusivity in mm²/s", "per cent of the conductivity at 300 K", "their mean participation ratio at Γ", "per cent of the infrared intensity at Γ, by the Born charges of every cell"], "by_wavenumber_per_cm": {"0 to 50": [1.9, 0.768, 5.7, 0.19, 0.2], "50 to 100": [8.4, 0.461, 14.8, 0.23, 0.9], "100 to 150": [10.9, 0.392, 15.9, 0.27, 1.8], "150 to 200": [9.3, 0.355, 11.9, 0.33, 4.3], "200 to 250": [8.5, 0.26, 7.8, 0.35, 7.8], "250 to 300": [6.8, 0.269, 6.1, 0.35, 13.6], "300 to 350": [6.8, 0.293, 6.3, 0.33, 16.6], "350 to 400": [7.1, 0.327, 6.8, 0.33, 14.7], "400 to 450": [7.1, 0.32, 6.2, 0.33, 12.3], "450 to 500": [7.0, 0.296, 5.3, 0.31, 9.5], "500 to 550": [6.9, 0.283, 4.5, 0.31, 6.6], "550 to 600": [5.8, 0.283, 3.5, 0.3, 5.0], "600 to 650": [3.8, 0.28, 2.0, 0.27, 2.4], "650 to 700": [3.3, 0.276, 1.6, 0.25, 1.6], "700 to 750": [3.3, 0.232, 1.2, 0.2, 1.4], "750 to 800": [2.4, 0.113, 0.4, 0.12, 0.9], "800 to 850": [0.5, 0.034, 0.0, 0.06, 0.3], "850 to 900": [0.1, 0.047, 0.0, 0.02, 0.1]}}, "dielectric_response": {"method": "Perturbation theory in r²SCAN+rVV10 by our DFT code, on a shifted 2×2×2 mesh, with the ions' part from the harmonic modes at Γ. One soft mode can dominate that part in a cell, so these are medians over every cell.", "known_error": "These weren't themselves checked against measurements. In 356 oxide cells both constants were a median 2% above those of a method in VASP, whose static constant erred by about 25% against measured oxides. That one was 1.6 to 1.8 times too high for five of nine films with much La or Zr, and only 0.4 to 0.6 of the four highest measured constants, those of Nb₂O₅, SrTa₂O₆, LaLuO₃ and a bismuth borate.", "electronic_dielectric_constant": 4.35, "static_dielectric_constant": 22.2, "mean_born_charges_e": {"Hf": 4.96, "La": 4.32, "O": -2.52, "Y": 3.94}}, "notes_on_the_results": {"remarks": ["1 of the 6 melts showed Bragg peaks at first, and ended amorphous only when cooled again, faster."]}, "run_times": ["r²SCAN+rVV10 relaxation, perturbation theory with a field and Allen–Feldman sums in our DFT code, 6 runs (98 atoms): 739 to 909 s each on 16 vCPUs (AMD EPYC)."]}